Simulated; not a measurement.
{"formula": "Zn7Ga3", "space_group": "P-1", "property": "optical response and colour of a metal", "method": {"name": "r²SCAN", "program": "dft", "known_error": "In our tests on 21 metals, its reflectance near 633 nm missed the measured one by 4 percentage points in the median, but by 19 to 28 in copper, TiN and AuAl₂, and in an earlier test by 38 in VN."}, "notes": ["The spectrum is that of independent particles, without local fields or spin–orbit coupling. The free electrons' damping isn't calculated, but taken as 0.1 eV. The transitions between bands are smeared by 0.1 eV, and their lifetimes, which would smooth peaks and dips, are left out.", "A reflectance is a flat surface's at normal incidence, and the colour is that of its mirror reflection in daylight. They and ε are means over polarisations. The film is free-standing and has that mean ε, and the sunlight is AM1.5G. The sphere is far smaller than the wavelength, and a value for a range is a mean over photon energy. The dip is the lowest clear local minimum from 390 to 750 nm, and its place is only rough.", "The lowest plasmon is taken as the first energy at which ε₁ rises through zero with an ε₂ under 2, or under 5 if that zero is sharp. The strongest peak of energy loss can lie far higher. Over 8 eV ε₁ often grazes zero, so the plasmon can be many eV wide, and another zero could have counted. Its energy hasn't been tested against measurement."], "caution": "The crystal's structure or ground state is in some doubt; see the notes after the results.", "values": {"unscreened_plasma_energy_of_free_electrons_eV": 8.14, "least_unscreened_plasma_energy_over_polarisations_eV": 6.46, "polarisation_of_plasmon_and_onset": "in the direction in which the crystal conducts best", "lowest_plasmon_eV": 12.99, "interband_onset_eV": null, "reflectance_percent": {"450 nm": 80, "550 nm": 77, "633 nm": 75, "650 nm": 75}, "permittivity_at_633_nm": {"ε1": -20, "ε2": 35}, "dip_in_reflectance": {"wavelength_nm": 650, "reflectance_percent": 75}, "interband_ε2": {"0.5 eV": 84, "0.75 eV": 75, "1 eV": 60, "1.25 eV": 49, "1.5 eV": 39, "2 eV": 35, "3 eV": 15, "5 eV": 2.2}, "plasmonic_quality_−ε1/ε2_at_633_nm": 0.57, "colour_CIELAB": {"L*": 90, "a*": -1, "b*": -2, "C*": 2}, "sunlight_absorbed_by_an_opaque_piece_percent": 20, "daylight_through_a_10_nm_film_percent": 9, "width_of_hyperbolic_range_eV": 0.0, "absorption_of_a_small_sphere_in_water_um2_per_um3": {"400 to 700 nm": 6.0, "700 to 1350 nm": 2.0}, "mean_interband_ε2_from_800_to_2500_nm": 60}, "structure": {"cell": {"a": 4.096, "b": 5.477, "c": 7.263, "alpha": 101.6, "beta": 91.62, "gamma": 98.34}, "sites": [["Zn", "1a", 0, 0, 0], ["Zn", "2i", 0.2398, 0.6003, 0.4167], ["Zn", "2i", 0.3835, 0.6965, 0.7872], ["Zn", "2i", 0.4447, 0.208, 0.8224], ["Ga", "1c", 0, 0.5, 0], ["Ga", "2i", 0.1348, 0.0906, 0.3696]], "relaxed_in": "r²SCAN", "starting_structure": "a calculated one from the Alexandria database"}, "ground_state": {"method": "r²SCAN", "program": "dft", "energy_above_hull_meV_per_atom": 58, "magnetic_order": "none"}, "notes_on_the_results": {"notes": ["The free electrons' plasma energy is 8.14 eV (9.4 at 31° from b, 8.2 at 44° from a and 6.5 at 30° from c). The plasmon is given for light polarised in the direction in which the crystal conducts best. With the transitions between bands, the lowest plasmon lies at 12.99 eV, where that polarisation's ε₁ rises through zero and ε₂, with the free electrons' part, is 0.51.", "For light polarised in the direction in which the crystal conducts best, the ε₂ of the transitions between bands is already over 1 at 0.3 eV, the lowest energy that is looked at, so no onset is given. A clear window, in which it stays under 1 just above the plasmon, is looked for only where the plasmon lies under 5 eV.", "At 633 nm, by axis, ε is −36 + 25i at 25° from b, −20 + 29i at 43° from a and −3.7 + 51i at 38° from c. Depending on the polarisation, the reflectance runs from 69 to 84%, a contrast of 15 points.", "The absorption of a small sphere of it in water has no strong, clear peak between 0.5 and 5 eV, but rises to 50 μm² per μm³ by 5 eV. The sphere's plasmon needs ε₁ near −3.5 and a small ε₂.", "From 1.18 eV to 1.31 eV, ε₁ is negative for one polarisation and positive for another. But to count as hyperbolic it has to be larger in size than ε₂ in both, and no such range is 0.05 eV wide. Within that stretch it comes nearest at 1.24 eV, where ε is −78 + 57i at 33° from b and 2.1 + 53i at 42° from c.", "The remaining notes are on the crystal's structure and ground state.", "Started from a learned potential's guess instead, DFT relaxes the crystal into another form, with space group P-1 and 16.83 Å³ per atom, which is 16 meV per atom lower, and which the energy above the hull doesn't count."]}, "run_times": {"this_property": ["r²SCAN single point with independent-particle optics (10 atoms, 378 k-points, 112 bands, k·p interpolation between the k-points): 90 s on 16 vCPUs (AMD EPYC)."]}}